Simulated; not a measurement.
{"formula": "LaAu4In", "space_group": "F-43m", "property": "Mössbauer parameters", "of": {"nucleus": "197Au"}, "method": {"name": "r²SCAN", "program": "dft", "known_error": "Those of linear gold(I) were 11 to 38% too small, and those of square-planar gold(III) up to 1.9 mm/s off, most of all where the measured one is near zero."}, "notes": ["Spin–orbit coupling is left out, which can move the gradients at and beside Au and In. In our tests it moved some heavy elements' by next to nothing, and Bi's in Bi₂Se₃ by over half."], "structure": {"cell": {"a": 7.989}, "sites": [["La", "4a", 0, 0, 0], ["Au", "16e", 0.6245, 0.6245, 0.6245], ["In", "4c", 0.25, 0.25, 0.25]], "relaxed_in": "r²SCAN", "starting_structure": "a calculated one from the Alexandria database"}, "values": {"sites": {"Au": {"isomer_shift_mm_per_s": null, "quadrupole_splitting_mm_per_s": -2.29, "Vzz_1e21_V_per_m2": -21.6, "asymmetry": 0, "Vzz_axis": "along ⟨111⟩"}}}, "ground_state": {"method": "r²SCAN", "program": "dft", "energy_above_hull_meV_per_atom": 106, "magnetic_order": "none"}, "notes_on_the_results": {"notes": ["The parameters are for atoms at rest. Velocities are for the γ ray of 77.3 keV. The splitting has the sign of eQVzz, for the ground level's tabulated quadrupole moment Q of +547 mb (Stone, IAEA, INDC(NDS)-0833, 2021).", "At Au the isomer shift comes out as +1.47 mm/s.", "By Löwdin's projections in the DFT code, Au's d orbitals hold 9.68 electrons, and dxy + dx²−y² − (dxz + dyz)/2 − dz² is −0.01, with z along the axis of Vzz. These counts move charge from anions to cations, so they compare only between sites with like neighbours, and to about 0.03 electron. A positive imbalance makes Vzz more positive, but uneven p orbitals, which aren't counted, often outweigh it.", "The isomer shift is against a source in Pt, from the density at the nucleus by a straight line that is fitted to the measured shifts of 12 sites. It misses those by nearly a fifth of their range, so the shift isn't given as a value."]}, "run_times": {"this_property": ["r²SCAN single point with electric field gradients (6 atoms, 15×15×15 k-mesh): 68 s on 4 vCPUs (Intel Xeon).", "r²SCAN single point with electric field gradients on a coarser k-mesh as a check (6 atoms, 11×11×11 k-mesh): 30 s on 4 vCPUs (Intel Xeon).", "r²SCAN single point (6 atoms, 9×9×9 k-mesh): 10 s on 4 vCPUs (AMD EPYC).", "Together these used 7.2 vCPU-minutes."]}}